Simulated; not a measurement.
{"formula": "C12H9O3PSe", "space_group": "R3c", "property": "band gap", "method": {"name": "HSE06, without phonons or spin–orbit coupling, but for the values that name the coupling", "program": "dft", "known_error": "In our tests on crystals of molecules or rare-gas atoms, HSE06's gap was 2 to 4.6 eV narrower than our G₀W₀'s and 3.8 narrower than one measured band gap, though 0.3 above one edge of absorption."}, "notes": ["HSE06's band edges were sought on its k-mesh, at points where the ground state's bands lie at or near their edges, and where its own levels pointed to a narrower gap. So a place that symmetry doesn't fix is usually taken from those bands, and is only rough.", "Coordinates of k are in the reciprocal axes of the conventional cell."], "values": {"band_gap_eV": 4.16, "gap_type": "indirect", "valence_top_at": "near k = (0.73, 0, 0.13)", "conduction_bottom_at": "Γ", "least_direct_gap_eV": 4.19, "least_direct_gap_at": "Γ", "band_gap_with_spin_orbit_eV": 4.09}, "structure": {"cell": {"a": 12.389, "c": 13.011}, "sites": [["C", "18b", -0.002, 0.1303, 0], ["C", "18b", 0.0217, 0.3951, 0.5966], ["C", "18b", 0.0647, 0.3357, 0.6578], ["C", "18b", 0.0796, 0.222, 0.9357], ["H", "18b", 0.0302, 0.2393, 0.6778], ["H", "18b", 0.0663, 0.2248, 0.398], ["H", "18b", 0.0832, 0.3973, 0.8866], ["P", "6a", 0, 0, 0.055], ["O", "18b", 0.1748, 0.4188, 0.7016], ["Se", "6a", 0, 0, 0.2177]], "relaxed_in": "r²SCAN+rVV10", "starting_structure": "a measured one from the Crystallography Open Database"}, "ground_state": {"method": "r²SCAN+rVV10", "program": "dft", "energy_above_hull_meV_per_atom": 379, "band_gap_eV": 3.37, "magnetic_order": "none"}, "notes_on_the_results": {"notes": ["The gap with spin–orbit coupling is HSE06's, less the 0.07 eV that the coupling takes from the gap in r²SCAN on this structure.", "The remaining notes are on the crystal's structure and ground state.", "Its volume ends 8% smaller than in the measured structure from which it began. The calculation leaves out thermal and zero-point expansion."]}, "run_times": {"this_property": ["HSE06 single point with band energies (52 atoms, 3×3×3 k-mesh, bands at 4 k-points): 1.7 min on 16 vCPUs (AMD EPYC).", "r²SCAN single point (52 atoms, 3×3×3 k-mesh): 22 s on 4 vCPUs (AMD EPYC).", "r²SCAN single point (52 atoms, 108 k-points): 20 s on 16 vCPUs (AMD EPYC).", "r²SCAN single point with band energies, 2 runs (52 atoms, 3×3×3 k-mesh): 15 s (bands at 15 k-points) and 25 s (bands at 37 k-points) on 16 vCPUs (AMD EPYC).", "r²SCAN+SOC single point with band energies (52 atoms, 3×3×3 k-mesh, with a search for the band edges over many further k-points): 85 s on 16 vCPUs (AMD EPYC).", "Together these used 68 vCPU-minutes.", "Of these, the runs added for a study of the band edges with spin–orbit coupling (methods run: r²SCAN, r²SCAN+SOC) used 40 vCPU-minutes.", "A calculation may also rest on runs that weren't added for it."]}}